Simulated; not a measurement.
{"formula": "CaCu2Si", "space_group": "P6_3/mmc", "property": "Bader charges", "method": {"name": "r²SCAN, with Bader's analysis of the density", "program": "our DFT code", "known_error": "In our tests on over 100 crystals, our DFT code's and VASP's mean charges of an element differed by 0.01 e in the median, and by about 0.3 e at most, in perchlorates, where our DFT code's match a calculation with all the electrons."}, "notes": ["A Bader charge is not an oxidation state: in a salt it's usually smaller, and in an alloy it also counts how the atoms share the space.", "Our own script averages the atoms' charges, and gives any maximum of the density on a bond between two like atoms of a non-metal or metalloid to those atoms.", "Electrons between the atoms, as in an electride, count as an atom's unless the density has a maximum there."], "values": {"mean_charges_e": {"Ca": 1.41, "Cu": -0.49, "Si": -0.42}, "mean_basin_volumes_Å3": {"Ca": 14.5, "Cu": 17.5, "Si": 21.5}}, "structure": {"cell": {"a": 4.067, "c": 9.906}, "sites": [["Ca", "2c", "1/3", "2/3", 0.25], ["Cu", "4f", "1/3", "2/3", 0.544], ["Si", "2a", 0, 0, 0]], "relaxed_in": "r²SCAN", "starting_structure": "a calculated one from the Alexandria database"}, "ground_state": {"method": "r²SCAN", "program": "our DFT code", "energy_above_hull_meV_per_atom": 0, "magnetic_order": "none"}, "run_times": {"this_property": ["Our DFT code, r²SCAN single point with Bader charges (8 atoms, 720 k-points): 18 s on 4 vCPUs (AMD EPYC)."]}}